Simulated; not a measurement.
{"formula": "NbW5Mo2", "space_group": "I4/mmm", "property": "Bader charges", "method": {"name": "r²SCAN, with Bader's analysis of the density", "program": "our DFT code", "known_error": "In our tests on over 100 crystals, our DFT code's and VASP's mean charges of an element differed by 0.01 e in the median, and by about 0.3 e at most, in perchlorates, where our DFT code's match a calculation with all the electrons."}, "notes": ["A Bader charge is not an oxidation state: in a salt it's usually smaller, and in an alloy it also counts how the atoms share the space.", "Our own script averages the atoms' charges, and gives any maximum of the density on a bond between two like atoms of a non-metal or metalloid to those atoms.", "Electrons between the atoms, as in an electride, count as an atom's unless the density has a maximum there.", "The values leave out spin–orbit coupling."], "structure": {"cell": {"a": 6.355, "c": 6.356}, "sites": [["Nb", "2a", 0, 0, 0], ["W", "2b", 0, 0, 0.5], ["W", "8f", 0.25, 0.25, 0.25], ["Mo", "4c", 0, 0.5, 0]], "relaxed_in": "r²SCAN", "starting_structure": "a calculated one from the Alexandria database"}, "values": {"mean_charges_e": {"Nb": 0.8, "W": -0.19, "Mo": 0.07}, "mean_basin_volumes_Å3": {"Nb": 13.3, "W": 16.9, "Mo": 15.2}}, "ground_state": {"method": "r²SCAN", "program": "our DFT code", "energy_above_hull_meV_per_atom": 24, "magnetic_order": "none"}, "run_times": {"this_property": ["Our DFT code, r²SCAN single point with Bader charges (8 atoms, 9×9×9 k-mesh): 26 s on 4 vCPUs (AMD EPYC)."]}}